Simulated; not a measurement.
{"formula": "LaS", "space_group": "Fm-3m", "property": "the phonon spectrum, its stability, and the vibrational entropy and zero-point energy", "method": {"name": "harmonic phonons, starting from the crystal as relaxed in r²SCAN+rVV10", "program": "dft", "settings": {"functional": "r2SCAN"}, "run_in": "r²SCAN+rVV10", "by_quantity": ["standard entropy: r²SCAN+rVV10, harmonic, at 298 K", "heat capacity: r²SCAN+rVV10, harmonic, at constant volume, at 298 K", "highest phonon at Γ without LO–TO splitting: r²SCAN+rVV10, harmonic"], "in_general": "Force constants come from frozen waves, after relaxing the crystal again if the functional is another, and the LO–TO splitting from Born charges. Anharmonicity is left out, so a structure that heat keeps stable can have imaginary modes. Soft modes depend strongly on the cell, and therefore on the functional. Nine in ten simple crystals' entropies lie within 6% of measured ones (76 tests; CRC Handbook; Robie and Hemingway, 1995). The DFT code gives the forces and Born charges. Our own scripts find the force constants and frequencies at the calculated wavevectors. phonopy interpolates between them, and the scripts sum over its modes."}, "notes": ["Dispersion: every mode's frequency in cm⁻¹ along three lines from Γ, in the reciprocal axes of the conventional cell, up to the wave that doubles the primitive cell. A point with * is interpolated."], "structure": {"cell": {"a": 5.866}, "sites": [["La", "4a", 0, 0, 0], ["S", "4b", 0.5, 0.5, 0.5]], "relaxed_in": "r²SCAN+rVV10", "starting_structure": "a measured one from the Crystallography Open Database"}, "values": {"has_no_imaginary_phonon_by_r²SCAN+rVV10": true, "lowest_optical_phonon_at_Γ_(negative_if_imaginary)_by_r²SCAN+rVV10_in_cm⁻¹": 264, "highest_phonon_at_Γ_without_the_LO_shift_by_r²SCAN+rVV10_in_cm⁻¹": 264, "lowest_phonon_among_the_waves_that_double_the_cell_(negative_if_imaginary)_by_r²SCAN+rVV10_in_cm⁻¹": 87, "most_imaginary_phonon_(negative_or_0_if_there_is_none)_by_r²SCAN+rVV10_in_cm⁻¹": 0, "top_of_the_phonon_spectrum_by_r²SCAN+rVV10_in_cm⁻¹": 265, "mean_phonon_frequency_by_r²SCAN+rVV10_in_cm⁻¹": 174, "ratio_of_the_lowest_phonon_gap's_upper_edge_to_its_lower_(1_if_there_is_no_gap)_by_r²SCAN+rVV10": 2.18, "zero-point_energy_by_r²SCAN+rVV10_in_meV_per_atom": 32.4, "vibrational_entropy_at_298_K_by_r²SCAN+rVV10_in_J/(K·mol_of_atoms)": 33.4, "harmonic_heat_capacity_at_298_K_by_r²SCAN+rVV10_in_J/(K·mol_of_atoms)": 23.3}, "notes_on_the_results": {"notes": ["Harmonic phonons with r²SCAN+rVV10, by frozen waves at 8 distinct wavevectors, interpolated by phonopy from a superlattice that is at least 16 Å across. The electrons are smeared by 0.15 eV, which weakens any anomaly that comes from the Fermi surface.", "Stability: no mode is imaginary at the wavevectors that were calculated, and the interpolation finds none between them, though it can miss a weak instability to a uniform strain.", "At Γ the optical modes are at 264 (×3) cm⁻¹. The whole spectrum's top is 265 cm⁻¹.", "On the zone's boundary, where a wave doubles the cell, the lowest mode at each point is 87 cm⁻¹ at X and 101 cm⁻¹ at L. The softest has 86% of its kinetic energy on La and 14% on S, and moves the atoms mostly across the wavevector. La moves furthest.", "Branches, with each element's share of their kinetic energy: 3 from 0 to 113 cm⁻¹ (92% La); 3 from 245 to 265 cm⁻¹ (92% S). The gap between them is 132 cm⁻¹ wide, and the frequency of its upper edge is 2.18 times that of its lower edge.", "The mean frequency is 174 cm⁻¹. By element it is 106 for La and 242 for S. At 298 K the root-mean-square displacement along one axis is 0.082 Å for La and 0.083 Å for S.", "The zero-point energy is 32.4 meV per atom, and the vibrational free energy, with it, is −21 meV per atom at 298 K, −154 at 600 K and −391 at 1000 K. At 298 K the entropy is 33.4 and the heat capacity at constant volume 23.3 J/(K·mol of atoms), which is 93% of 3R. These leave out anharmonicity, thermal expansion and the electrons' part.", "Along (ζ, 0, 0), ζ = 0: 0 (×3), 264 (×3); ζ = 1/4*: 30 (×2), 76, 261 (×2), 265; ζ = 1/2: 57 (×2), 107, 253 (×2), 263; ζ = 3/4*: 79 (×2), 101, 250 (×2), 257; ζ = 1: 87 (×2), 98, 250 (×2), 251.", "Along (ζ, ζ, 0), ζ = 0: as above; ζ = 1/4*: 45, 71, 89, 258, 262, 264; ζ = 1/2: 76, 107, 112, 246, 257, 261; ζ = 3/4*: 89, 102, 105, 249, 253, 258; ζ = 1: 87 (×2), 98, 250 (×2), 251.", "Along (ζ, ζ, ζ), ζ = 0: as above; ζ = 1/8*: 41 (×2), 57, 263, 264 (×2); ζ = 1/4: 78 (×2), 96, 260, 260 (×2); ζ = 3/8*: 102 (×2), 105, 253 (×2), 261; ζ = 1/2: 101, 111 (×2), 249 (×2), 263."]}, "run_times": {"this_calculation": ["r²SCAN+rVV10 single point (2 atoms, 16×16×16 k-mesh): 14 s on 4 vCPUs (Intel Xeon).", "r²SCAN+rVV10 single point, 11 runs: from 18 s (4 atoms, 2,048 k-points) to 2.6 min (8 atoms, 1,024 k-points) on 16 vCPUs, summing to 12 min.", "phonopy, phonon spectrum and thermal properties from given force constants (2 atoms): 2 s on 4 vCPUs (Intel Xeon).", "phonopy, phonon dispersion from given force constants (2 atoms): 1 s on 4 vCPUs (Intel Xeon).", "Together these used 3.3 vCPU-hours."]}}